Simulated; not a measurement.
{"formula": "Ge2TeSe", "space_group": "R3m", "property": "Seebeck coefficient against doping and temperature", "of": {"carriers": "electrons"}, "method": {"name": "Boltzmann equation at a constant relaxation time, on HSE06's bands with spin–orbit coupling, as our own script fitted them to its levels and r²SCAN's", "program": "The DFT code and BoltzTraP2 26.3.1", "known_error": "In our tests on 16 doped crystals with gaps under 1 eV in r²SCAN, it missed 66 measured coefficients by 20 μV/K in the median, and nine in ten by under 70."}, "notes": ["BoltzTraP2 interpolated the bands from 435 k-points that symmetry leaves distinct, and misses further points near the edges by about 1 meV.", "Each mass is that of one parabolic band with as many electrons and the same conductivity or Seebeck coefficient. Those are of the electrons alone, and count the undoped crystal's own among them.", "The values without an axis are for grains of all orientations side by side.", "While one sign of carrier conducts, the coefficient depends on how the relaxation time changes with energy, and not on its length. The second set of values has scattering in proportion to the density of states, which in doped crystals missed measurements by more, nearly always falling short, and sometimes had the wrong sign.", "The highest power factor is sought among the dopings of 10¹⁷ to 10²¹ per cm³ that give the coefficient the carriers' own sign, and leave the Fermi level within 0.5 eV of the gap.", "Doping only moves the Fermi level in the static crystal's bands, which is crude at 10²¹ per cm³. Phonon drag and polarons are left out, and whether the crystal can be so doped or so heated isn't calculated.", "The remaining notes are on the crystal's structure and ground state.", "With spin–orbit coupling a gap in r²SCAN+rVV10 is usually too narrow, so it needn't be nearer the real one than the gap without."], "caution": "Some of these results are doubtful; see the notes after them.", "structure": {"cell": {"a": 3.941, "c": 23.933}, "sites": [["Ge", "3a", 0, 0, 0], ["Ge", "3a", 0, 0, 0.17], ["Te", "3a", 0, 0, 0.5681], ["Se", "3a", 0, 0, 0.3864]], "relaxed_in": "r²SCAN+rVV10", "starting_structure": "a calculated one from the Alexandria database"}, "values": {"net_doping_per_cm3": [1e+18, 1e+19, 1e+20, 1e+21], "seebeck_coefficient_microvolt_per_K": {"300 K": [-461, -271, -109, -28], "600 K": [-179, -330, -181, -59], "900 K": [-113, -202, -225, -89]}, "seebeck_coefficient_with_scattering_by_density_of_states_microvolt_per_K": {"300 K": [-383, -202, -72, -3], "600 K": [-44, -251, -129, -11], "900 K": [15, -72, -159, -24]}, "seebeck_coefficient_by_axis_microvolt_per_K": {"a": {"300 K": [-462, -273, -111, -31], "600 K": [-139, -327, -184, -63], "900 K": [-83, -180, -229, -93]}, "c": {"300 K": [-458, -268, -106, -21], "600 K": [-275, -338, -174, -50], "900 K": [-193, -253, -217, -80]}}, "conductivity_over_relaxation_time_1e18_per_ohm_m_s": {"300 K": [0.12, 1.2, 12, 93], "600 K": [0.5, 1.3, 11, 91], "900 K": [2.1, 2.5, 11, 87]}, "conductivity_over_relaxation_time_by_axis_1e18_per_ohm_m_s": {"a": {"300 K": [0.12, 1.2, 12, 100], "600 K": [0.53, 1.3, 11, 98], "900 K": [2.3, 2.6, 11, 94]}, "c": {"300 K": [0.13, 1.3, 12, 79], "600 K": [0.44, 1.3, 11, 78], "900 K": [1.8, 2.2, 11, 74]}}, "undoped_seebeck_coefficient_microvolt_per_K": {"300 K": -124, "600 K": -108, "900 K": -100}, "undoped_seebeck_coefficient_with_scattering_by_density_of_states_microvolt_per_K": {"300 K": -60, "600 K": 24, "900 K": 25}, "undoped_seebeck_coefficient_by_axis_microvolt_per_K": {"a": {"300 K": -45, "600 K": -63, "900 K": -70}, "c": {"300 K": -324, "600 K": -222, "900 K": -183}}, "undoped_conductivity_over_relaxation_time_1e18_per_ohm_m_s": {"300 K": 0.0099, "600 K": 0.47, "900 K": 2.1}, "undoped_conductivity_over_relaxation_time_by_axis_1e18_per_ohm_m_s": {"a": {"300 K": 0.011, "600 K": 0.51, "900 K": 2.3}, "c": {"300 K": 0.0084, "600 K": 0.39, "900 K": 1.7}}, "undoped_carriers_of_each_sign_per_cm3": {"300 K": 4.5e+16, "600 K": 2.3e+18, "900 K": 1.1e+19}, "fermi_level_above_the_conduction_band_bottom_eV": {"300 K": [-0.07, 0.0, 0.1, 0.38], "600 K": [-0.14, -0.07, 0.07, 0.37], "900 K": [-0.16, -0.13, 0.02, 0.35]}, "conductivity_mass_in_electron_masses": {"300 K": [0.23, 0.23, 0.24, 0.3], "600 K": [0.24, 0.24, 0.25, 0.31], "900 K": [0.26, 0.26, 0.26, 0.32]}, "seebeck_mass_in_electron_masses": {"300 K": [0.79, 0.81, 0.86, 0.93], "600 K": [0.85, 0.85, 0.87, 1.0], "900 K": [0.89, 0.89, 0.9, 1.0]}, "highest_power_factor_over_relaxation_time_1e10_W_per_m_K2_s": {"300 K": 14, "600 K": 40, "900 K": 72}, "doping_at_that_power_factor_per_cm3": {"300 K": 7e+19, "600 K": 2e+20, "900 K": 4e+20}, "seebeck_coefficient_at_that_power_factor_microvolt_per_K": {"300 K": -127, "600 K": -136, "900 K": -130}, "gap_of_these_bands_eV": 0.3}, "ground_state": {"method": "r²SCAN+rVV10", "program": "dft", "energy_above_hull_meV_per_atom": 85, "magnetic_order": "none"}, "notes_on_the_results": {"notes": ["The bands are r²SCAN's, corrected by a fit to HSE06's own levels at 58 k-points. Near the edges the fit misses a point that is left out of it by about 1 meV, on average.", "The bands have a gap of 0.30 eV, against a gap of 0.16 eV in r²SCAN with spin–orbit coupling.", "Within 0.3 eV of their bottom, the conduction bands have minima at a point near k = (0.41, 0, 0.94) (6 valleys, with one spin) and at a point near k = (0.4, 0, 0.93) (6 valleys, with one spin, 0.03 eV higher). Here k is in the reciprocal axes of the conventional cell. Valleys with a barrier of under 15 meV between them count as one. Where the coupling parts the spins, a valley that is named for a point may lie beside it.", "The undoped crystal's own electrons and holes change the coefficient by 10 μV/K or more up to 10¹⁹ per cm³ at 600 K and up to 10¹⁹ at 900 K, and the second set's often at heavier doping and lower temperature too. Those values hang on the gap, and on giving electrons and holes the same relaxation time.", "The undoped values hang on the gap, and the coefficient above all on the assumption that electrons and holes have the same relaxation time. At 600 and 900 K the two sets disagree even in its sign, so the bands alone don't settle it. At 300 K they hold only for a perfect crystal, since a real one's defects can outnumber so few carriers.", "The remaining notes are on the crystal's structure and ground state.", "Another structure of this formula, one from the Materials Project in space group R-3m, whose strongest bonds, judged by their lengths, form a three-dimensional network, lies 11 meV per atom below the crystal.", "In r²SCAN+rVV10, a gap as narrow as this crystal's is often half the real one, or less."]}, "run_times": {"this_property": ["r²SCAN single point, 2 runs (4 atoms): 5 s (100 k-points) and 7 s (432 k-points) on 4 vCPUs (AMD EPYC).", "r²SCAN single point with band energies, 5 runs (4 atoms, 256 k-points): from 6 s (bands at 23 k-points) to 10 s (bands at 152 k-points) on 4 vCPUs (AMD EPYC), summing to 36 s.", "r²SCAN+SOC single point with band energies, 4 runs (4 atoms, 242 k-points): from 17 s (bands at 10 k-points) to 32 s (bands at 43 k-points) on 4 vCPUs (AMD EPYC), summing to 96 s.", "r²SCAN+SOC single point with band energies, 2 runs (4 atoms, 242 k-points): 20 s (bands at 214 k-points) and 22 s (bands at 161 k-points) on 16 vCPUs (AMD EPYC).", "Gaussian-process model of a hybrid's correction to the bands, 3 runs: 1 s each on 4 vCPUs (Intel Xeon), summing to 3 s.", "HSE06+SOC single point with band energies, 2 runs (4 atoms, 50 k-points, light settings): 71 s (bands at 20 k-points) and 94 s (bands at 28 k-points) on 16 vCPUs (AMD EPYC).", "BoltzTraP2, band interpolation and Boltzmann transport (4 atoms, 8 bands, 435 irreducible k-points): 28 s on 4 vCPUs (Intel Xeon).", "BoltzTraP2, band interpolation and search for valleys (4 atoms, 8 bands, 435 irreducible k-points): 26 s on 4 vCPUs (Intel Xeon).", "Together these used 69 vCPU-minutes."]}}